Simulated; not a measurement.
{"formula": "FeSb2Se4", "space_group": "C2/m", "property": "a calculation that gave no result", "of": {"calculation": "the electrons' response", "settings": {"functional": "hse06"}}, "method": {"name": "the electrons' response in HSE06, for the crystal as relaxed in r²SCAN+rVV10", "program": "dft"}, "notes": ["The remaining notes are on the crystal's structure and ground state.", "Without a U, the gap in r²SCAN+rVV10 of a compound with moments on an open d shell can be several times too narrow.", "r²SCAN+rVV10 can choose the wrong magnetic order, or give one to a crystal that really has none."], "structure": {"cell": {"a": 12.862, "b": 3.981, "c": 15.284, "beta": 115.06}, "sites": [["Fe", "2a", 0, 0, 0], ["Fe", "2d", 0, 0.5, 0.5], ["Sb", "4i", 0.1472, 0, 0.3767], ["Sb", "4i", 0.2225, 0, 0.8689], ["Se", "4i", 0.153, 0, 0.5512], ["Se", "4i", 0.1551, 0, 0.1693], ["Se", "4i", 0.3877, 0, 0.0438], ["Se", "4i", 0.4861, 0, 0.3264]], "relaxed_in": "r²SCAN+rVV10", "starting_structure": "a calculated one from the Open Quantum Materials Database"}, "ground_state": {"method": "r²SCAN+rVV10", "program": "dft", "energy_above_hull_meV_per_atom": 39, "magnetic_order": "antiferromagnetic"}, "notes_on_the_results": {"notes": ["It was stopped before it finished."]}, "run_times": {"this_calculation": ["HSE06 single point (28 atoms, 18 k-points, spin-polarised): 3.6 min on 16 vCPUs (AMD EPYC).", "HSE06 DFPT permittivity and Born charges with their ground state, unfinished (28 atoms, 18 k-points, spin-polarised): 10 h on 32 vCPUs (AMD EPYC).", "Together these used 321 vCPU-hours."]}}